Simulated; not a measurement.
{"formula": "Ba6BiS2I3", "space_group": "C2/m", "property": "plasma frequency and Fermi velocity", "method": {"name": "r²SCAN+rVV10", "program": "The DFT code and BoltzTraP2 26.3.1", "known_error": "In our tests on 28 metals, its plasma frequencies missed the measured ones by 13% in the median and were mostly too high, most of all in the magnets Fe and FeSn, at 1.7 and 2.6 times the measured."}, "notes": ["BoltzTraP2 interpolated the bands from 366 irreducible k-points. The sums over the Fermi surface are at 300 K, without spin–orbit coupling. The plasma frequency is Drude's, unscreened. All electrons are taken to have one mean free path λ, which isn't calculated. Correlations that make electrons heavier are left out."], "structure": {"cell": {"a": 8.203, "b": 14.218, "c": 8.565, "beta": 108.72}, "sites": [["Ba", "4i", 0.2818, 0, 0.788], ["Ba", "8j", 0.2483, 0.1758, 0.2165], ["Bi", "2a", 0, 0, 0], ["S", "4g", 0, 0.3324, 0], ["I", "2d", 0, 0.5, 0.5], ["I", "4h", 0, 0.1591, 0.5]], "relaxed_in": "r²SCAN+rVV10", "starting_structure": "a calculated one from the Alexandria database"}, "values": {"plasma_frequency_eV": 2.74, "rms_fermi_velocity_1e5_m_per_s": 5.5, "resistivity_times_mean_free_path_1e-16_ohm_m2": 37.0, "lowest_plasma_frequency_eV": 2.48, "highest_plasma_frequency_eV": 2.87, "resistivity_times_mean_free_path_along_best_axis_1e-16_ohm_m2": 34.2, "resistivity_times_mean_free_path_along_worst_axis_1e-16_ohm_m2": 42.2}, "ground_state": {"method": "r²SCAN+rVV10", "program": "dft", "energy_above_hull_meV_per_atom": 8, "magnetic_order": "none"}, "notes_on_the_results": {"notes": ["The plasma frequency is 2.87 eV along b, 2.86 at 10° from a and 2.48 at 10° from the normal to the ab plane, with a root mean square of 2.74. On their own k-mesh, these sums have 0.37 states per eV and atom at the Fermi level.", "The resistivity times λ is 34.2 × 10⁻¹⁶ Ω m² along b, 35.5 at 15° from a and 42.2 at 15° from the normal to the ab plane, with a harmonic mean of 37.0."]}, "run_times": {"this_property": ["r²SCAN+rVV10 single point with band energies, 5 runs (12 atoms, 96 k-points): from 8 s (bands at 55 k-points) to 21 s (bands at 320 k-points) on 16 vCPUs (AMD EPYC), summing to 80 s.", "BoltzTraP2, band interpolation and Boltzmann transport, 3 runs (12 atoms, 4 bands): from 2 s (55 irreducible k-points) to 3 s (366 irreducible k-points) on 4 vCPUs, summing to 7 s.", "Together these used 22 vCPU-minutes."]}}